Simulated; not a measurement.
{"formula": "LiPdCl4", "space_group": "P2_1/c", "property": "band gap", "method": {"name": "HSE06, without phonons or spin–orbit coupling", "program": "dft", "known_error": "In our one test on a magnet of a 4d or 5d metal HSE06's gap was about 2 eV wider than the measured one, and in 44 magnetic insulators of 3d metals it missed by 0.7 eV on average."}, "notes": ["Whether the gap is direct is judged in the zone of the magnetic cell, which is 4 times as large as the crystal's primitive cell and folds its bands.", "The remaining notes are on the crystal's structure and ground state.", "r²SCAN+rVV10 can choose the wrong magnetic order, or give one to a crystal that really has none."], "structure": {"cell": {"a": 6.123, "b": 3.618, "c": 11.536, "beta": 101.62}, "sites": [["Li", "2a", 0, 0, 0], ["Pd", "2d", 0.5, 0, 0.5], ["Cl", "4e", 0.1438, 0.0017, 0.3822], ["Cl", "4e", 0.3866, 0.5414, 0.6213]], "relaxed_in": "r²SCAN+rVV10", "starting_structure": "a calculated one from the Alexandria database"}, "values": {"band_gap_eV": 1.97, "gap_type": "indirect, but nearly direct", "least_direct_gap_eV": 2.0, "sizes_of_the_largest_moments_within_atomic_spheres_μB": {"Pd": 0.57, "Cl": 0.16}}, "ground_state": {"method": "r²SCAN+rVV10", "program": "dft", "energy_above_hull_meV_per_atom": 20, "band_gap_eV": 0.91, "magnetic_order": "antiferromagnetic"}, "run_times": {"this_property": ["HSE06 single point with band energies (48 atoms, 6 k-points, bands at 11 k-points, spin-polarised): 5.1 min on 32 vCPUs (Intel Xeon)."]}}